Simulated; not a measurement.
{"series": "The resistance that guests add to the Σ7 (321)[-111] symmetric tilt boundary of Mo (bcc)", "what_changes": "the guest", "about": "These values are gathered from the members' own records, and the series may have further members that aren't given here. A pair of members is compared in the methods that have both. The methods disagree on it if two put it in opposite orders, each by more than any stated margin, and it's otherwise too close to tell if one is within that margin. Signs are counted likewise. A percentage is null where the mean size is within the margin. Agreement between methods doesn't show that they're right.", "quantities": [{"quantity": "the added specific resistance at 1.08 guests per nm², in fΩ m²", "methods_and_checks": [{"for": ["Ag", "Al", "B", "C", "Cl", "Cu", "F", "H", "Mg", "N", "Ni", "O", "P", "Ru", "S", "Sc", "Si", "Sn", "Ta", "Ti", "W", "Zn"], "about": "Landauer transmission from plane-wave DFT, in r²SCAN, PBEsol and LAK (the meta-GGA of Lebeda, Aschebrock and Kümmel), across one flat, ordered boundary that r²SCAN relaxed from potentials' proposals. The resistance leaves out the perfect crystals' ballistic one. We found no usable measurement of what a known amount of an impurity adds to a boundary's resistance. On elemental metals' clean boundaries this method missed its lab check, as in earlier studies, since real polycrystals resisted up to several times as much. The guests are an ordered array, relaxed from the lowest site that a dilute search found."}, {"for": ["Mn"], "about": "The resistance leaves out the perfect crystals' ballistic one. We found no usable measurement of what a known amount of an impurity adds to a boundary's resistance. On elemental metals' clean boundaries this method missed its lab check, as in earlier studies, since real polycrystals resisted up to several times as much. The guests are an ordered array, relaxed from the lowest site that a dilute search found."}], "members": [{"member": "Ag", "note": "The clean boundary has 0.767 fΩ m² in r²SCAN. In r²SCAN and PBEsol and LAK this cell or the clean one lacks the second, refined self-consistent run, so their difference is less sure. In the transmission's longer slab r²SCAN leaves a force of 0.12 eV/Å on a relaxed atom.", "r²SCAN": 0.06, "PBEsol": 0.056, "LAK": 0.064}, {"member": "Al", "note": "The clean boundary has 0.767 fΩ m² in r²SCAN. In r²SCAN and PBEsol and LAK this cell or the clean one lacks the second, refined self-consistent run, so their difference is less sure. In the transmission's longer slab r²SCAN leaves a force of 0.12 eV/Å on a relaxed atom.", "r²SCAN": 0.105, "PBEsol": 0.099, "LAK": 0.115}, {"member": "B", "note": "The clean boundary has 0.767 fΩ m² in r²SCAN. In r²SCAN and PBEsol and LAK this cell or the clean one lacks the second, refined self-consistent run, so their difference is less sure. In the transmission's longer slab r²SCAN leaves a force of 0.12 eV/Å on a relaxed atom.", "r²SCAN": -0.006, "PBEsol": -0.003, "LAK": -0.01}, {"member": "C", "note": "The clean boundary has 0.767 fΩ m² in r²SCAN. In r²SCAN and PBEsol and LAK this cell or the clean one lacks the second, refined self-consistent run, so their difference is less sure. In the transmission's longer slab r²SCAN leaves a force of 0.11 eV/Å on a relaxed atom.", "r²SCAN": 0.0, "PBEsol": -0.002, "LAK": 0.003}, {"member": "Cl", "note": "The clean boundary has 0.767 fΩ m² in r²SCAN. In r²SCAN and PBEsol and LAK this cell or the clean one lacks the second, refined self-consistent run, so their difference is less sure. In the transmission's longer slab r²SCAN leaves a force of 0.11 eV/Å on a relaxed atom.", "r²SCAN": 0.054, "PBEsol": 0.05, "LAK": 0.064}, {"member": "Cu", "note": "The clean boundary has 0.767 fΩ m² in r²SCAN. In r²SCAN and PBEsol and LAK this cell or the clean one lacks the second, refined self-consistent run, so their difference is less sure. In the transmission's longer slab r²SCAN leaves a force of 0.12 eV/Å on a relaxed atom.", "r²SCAN": 0.086, "PBEsol": 0.081, "LAK": 0.095}, {"member": "F", "note": "The clean boundary has 0.767 fΩ m² in r²SCAN. In r²SCAN and PBEsol and LAK this cell or the clean one lacks the second, refined self-consistent run, so their difference is less sure. In the transmission's longer slab r²SCAN leaves a force of 0.11 eV/Å on a relaxed atom.", "r²SCAN": 0.053, "PBEsol": 0.051, "LAK": 0.058}, {"member": "H", "note": "The clean boundary has 0.767 fΩ m² in r²SCAN. In r²SCAN and PBEsol and LAK this cell or the clean one lacks the second, refined self-consistent run, so their difference is less sure. In the transmission's longer slab r²SCAN leaves a force of 0.11 eV/Å on a relaxed atom.", "r²SCAN": 0.001, "PBEsol": 0.0, "LAK": 0.004}, {"member": "Mg", "note": "The clean boundary has 0.767 fΩ m² in r²SCAN. In r²SCAN and PBEsol and LAK this cell or the clean one lacks the second, refined self-consistent run, so their difference is less sure. In the transmission's longer slab r²SCAN leaves a force of 0.12 eV/Å on a relaxed atom.", "r²SCAN": 0.088, "PBEsol": 0.082, "LAK": 0.094}, {"member": "Mn", "r²SCAN": 0.07, "PBEsol": 0.019, "LDA": 0.001}, {"member": "N", "note": "The clean boundary has 0.767 fΩ m² in r²SCAN. In r²SCAN and PBEsol and LAK this cell or the clean one lacks the second, refined self-consistent run, so their difference is less sure. In the transmission's longer slab r²SCAN leaves a force of 0.12 eV/Å on a relaxed atom.", "r²SCAN": 0.02, "PBEsol": 0.018, "LAK": 0.024}, {"member": "Ni", "note": "The clean boundary has 0.767 fΩ m² in r²SCAN. In r²SCAN and PBEsol and LAK this cell or the clean one lacks the second, refined self-consistent run, so their difference is less sure. In the transmission's longer slab r²SCAN leaves a force of 0.12 eV/Å on a relaxed atom.", "r²SCAN": 0.084, "PBEsol": 0.077, "LAK": 0.092}, {"member": "O", "note": "The clean boundary has 0.767 fΩ m² in r²SCAN. In r²SCAN and PBEsol and LAK this cell or the clean one lacks the second, refined self-consistent run, so their difference is less sure. In the transmission's longer slab r²SCAN leaves a force of 0.11 eV/Å on a relaxed atom.", "r²SCAN": 0.04, "PBEsol": 0.038, "LAK": 0.047}, {"member": "P", "note": "The clean boundary has 0.767 fΩ m² in r²SCAN. In r²SCAN and PBEsol and LAK this cell or the clean one lacks the second, refined self-consistent run, so their difference is less sure. In the transmission's longer slab r²SCAN leaves a force of 0.12 eV/Å on a relaxed atom.", "r²SCAN": 0.066, "PBEsol": 0.062, "LAK": 0.075}, {"member": "Ru", "note": "The clean boundary has 0.767 fΩ m² in r²SCAN. In r²SCAN and PBEsol and LAK this cell or the clean one lacks the second, refined self-consistent run, so their difference is less sure. In the transmission's longer slab r²SCAN leaves a force of 0.12 eV/Å on a relaxed atom.", "r²SCAN": 0.015, "PBEsol": 0.014, "LAK": 0.014}, {"member": "S", "note": "The clean boundary has 0.767 fΩ m² in r²SCAN. In r²SCAN and PBEsol and LAK this cell or the clean one lacks the second, refined self-consistent run, so their difference is less sure. In the transmission's longer slab r²SCAN leaves a force of 0.12 eV/Å on a relaxed atom.", "r²SCAN": 0.037, "PBEsol": 0.033, "LAK": 0.045}, {"member": "Sc", "note": "The clean boundary has 0.767 fΩ m² in r²SCAN. In r²SCAN and PBEsol and LAK this cell or the clean one lacks the second, refined self-consistent run, so their difference is less sure. In the transmission's longer slab r²SCAN leaves a force of 0.11 eV/Å on a relaxed atom.", "r²SCAN": 0.091, "PBEsol": 0.084, "LAK": 0.1}, {"member": "Si", "note": "The clean boundary has 0.767 fΩ m² in r²SCAN. In r²SCAN and PBEsol and LAK this cell or the clean one lacks the second, refined self-consistent run, so their difference is less sure. In the transmission's longer slab r²SCAN leaves a force of 0.12 eV/Å on a relaxed atom.", "r²SCAN": 0.082, "PBEsol": 0.077, "LAK": 0.091}, {"member": "Sn", "note": "The clean boundary has 0.767 fΩ m² in r²SCAN. In r²SCAN and PBEsol and LAK this cell or the clean one lacks the second, refined self-consistent run, so their difference is less sure. In the transmission's longer slab r²SCAN leaves a force of 0.12 eV/Å on a relaxed atom.", "r²SCAN": 0.06, "PBEsol": 0.055, "LAK": 0.068}, {"member": "Ta", "note": "The clean boundary has 0.767 fΩ m² in r²SCAN. In r²SCAN and PBEsol and LAK this cell or the clean one lacks the second, refined self-consistent run, so their difference is less sure. In the transmission's longer slab r²SCAN leaves a force of 0.11 eV/Å on a relaxed atom.", "r²SCAN": 0.032, "PBEsol": 0.027, "LAK": 0.039}, {"member": "Ti", "note": "The clean boundary has 0.767 fΩ m² in r²SCAN. In r²SCAN the guest hardly binds to this boundary, if at all, so it wouldn't gather there. Its site lies 0.8 Å from the plane. In r²SCAN and PBEsol and LAK this cell or the clean one lacks the second, refined self-consistent run, so their difference is less sure. In the transmission's longer slab r²SCAN leaves a force of 0.11 eV/Å on a relaxed atom.", "r²SCAN": 0.05, "PBEsol": 0.045, "LAK": 0.057}, {"member": "W", "note": "The clean boundary has 0.767 fΩ m² in r²SCAN. In r²SCAN the guest hardly binds to this boundary, if at all, so it wouldn't gather there. Its site lies 3.3 Å from the plane, inside a grain. In r²SCAN and PBEsol and LAK this cell or the clean one lacks the second, refined self-consistent run, so their difference is less sure. In the transmission's longer slab r²SCAN leaves a force of 0.11 eV/Å on a relaxed atom.", "r²SCAN": 0.013, "PBEsol": 0.01, "LAK": 0.018}, {"member": "Zn", "note": "The clean boundary has 0.767 fΩ m² in r²SCAN. In r²SCAN and PBEsol and LAK this cell or the clean one lacks the second, refined self-consistent run, so their difference is less sure. In the transmission's longer slab r²SCAN leaves a force of 0.12 eV/Å on a relaxed atom.", "r²SCAN": 0.096, "PBEsol": 0.092, "LAK": 0.105}], "agreement": {"margin": 0.023, "PBEsol against r²SCAN": {"on_each_member's_sign": {"agree": 16, "disagree": 0, "too_close_to_tell": 7}, "on_each_pair's_order": {"agree": 150, "disagree": 0, "too_close_to_tell": 103}, "mean_difference": -0.00574, "mean_absolute_difference_as_percent_of_the_mean_size": 11.4, "mean_absolute_difference_in_changes_between_members_as_percent_of_their_mean_size": 16.4}, "LAK against r²SCAN": {"on_each_member's_sign": {"agree": 16, "disagree": 0, "too_close_to_tell": 6}, "on_each_pair's_order": {"agree": 153, "disagree": 0, "too_close_to_tell": 78}, "mean_difference": 0.00614, "mean_absolute_difference_as_percent_of_the_mean_size": 12.7, "mean_absolute_difference_in_changes_between_members_as_percent_of_their_mean_size": 9.6}}}, {"quantity": "the added specific resistance at 2.69 guests per nm², in fΩ m²", "methods_and_checks": [{"for": ["Ag", "Al", "B", "C", "Cl", "Cu", "F", "H", "Mg", "N", "Ni", "O", "P", "Ru", "S", "Sc", "Si", "Sn", "Ta", "Ti", "W", "Zn"], "about": "Landauer transmission from plane-wave DFT, in r²SCAN, PBEsol and LAK (the meta-GGA of Lebeda, Aschebrock and Kümmel), across one flat, ordered boundary that r²SCAN relaxed from potentials' proposals. The resistance leaves out the perfect crystals' ballistic one. We found no usable measurement of what a known amount of an impurity adds to a boundary's resistance. On elemental metals' clean boundaries this method missed its lab check, as in earlier studies, since real polycrystals resisted up to several times as much. The guests are an ordered array, relaxed from the lowest site that a dilute search found."}, {"for": ["Mn"], "about": "The resistance leaves out the perfect crystals' ballistic one. We found no usable measurement of what a known amount of an impurity adds to a boundary's resistance. On elemental metals' clean boundaries this method missed its lab check, as in earlier studies, since real polycrystals resisted up to several times as much. The guests are an ordered array, relaxed from the lowest site that a dilute search found."}], "members": [{"member": "Ag", "note": "The clean boundary has 0.767 fΩ m² in r²SCAN. From its start at the searched site the grains slid by 0.4 Å, and neighbours' distances changed by up to 0.3 Å. So the boundary has changed its form, and the added resistance includes that. In r²SCAN and PBEsol and LAK this cell or the clean one lacks the second, refined self-consistent run, so their difference is less sure. In the transmission's longer slab r²SCAN leaves a force of 0.12 eV/Å on a relaxed atom.", "r²SCAN": 0.122, "PBEsol": 0.106, "LAK": 0.14}, {"member": "Al", "note": "The clean boundary has 0.767 fΩ m² in r²SCAN. In r²SCAN and PBEsol and LAK this cell or the clean one lacks the second, refined self-consistent run, so their difference is less sure. In the transmission's longer slab r²SCAN leaves a force of 0.12 eV/Å on a relaxed atom.", "r²SCAN": 0.308, "PBEsol": 0.277, "LAK": 0.352}, {"member": "B", "note": "The clean boundary has 0.767 fΩ m² in r²SCAN. From its start at the searched site the grains slid by 0.5 Å, and neighbours' distances changed by up to 0.2 Å. So the boundary has changed its form, and the added resistance includes that. In r²SCAN and PBEsol and LAK this cell or the clean one lacks the second, refined self-consistent run, so their difference is less sure. In the transmission's longer slab r²SCAN leaves a force of 0.11 eV/Å on a relaxed atom.", "r²SCAN": 0.081, "PBEsol": 0.068, "LAK": 0.098}, {"member": "C", "note": "The clean boundary has 0.767 fΩ m² in r²SCAN. From its start at the searched site the grains slid by 0.5 Å, and neighbours' distances changed by up to 0.2 Å. So the boundary has changed its form, and the added resistance includes that. In r²SCAN and PBEsol and LAK this cell or the clean one lacks the second, refined self-consistent run, so their difference is less sure. In the transmission's longer slab r²SCAN leaves a force of 0.11 eV/Å on a relaxed atom.", "r²SCAN": 0.06, "PBEsol": 0.04, "LAK": 0.082}, {"member": "Cl", "note": "The clean boundary has 0.767 fΩ m² in r²SCAN. In r²SCAN and PBEsol and LAK this cell or the clean one lacks the second, refined self-consistent run, so their difference is less sure. In the transmission's longer slab r²SCAN leaves a force of 0.11 eV/Å on a relaxed atom.", "r²SCAN": 0.354, "PBEsol": 0.328, "LAK": 0.383}, {"member": "Cu", "note": "The clean boundary has 0.767 fΩ m² in r²SCAN. In r²SCAN and PBEsol and LAK this cell or the clean one lacks the second, refined self-consistent run, so their difference is less sure. In the transmission's longer slab r²SCAN leaves a force of 0.12 eV/Å on a relaxed atom.", "r²SCAN": 0.2, "PBEsol": 0.188, "LAK": 0.211}, {"member": "F", "note": "The clean boundary has 0.767 fΩ m² in r²SCAN. In r²SCAN and PBEsol and LAK this cell or the clean one lacks the second, refined self-consistent run, so their difference is less sure. In the transmission's longer slab r²SCAN leaves a force of 0.12 eV/Å on a relaxed atom.", "r²SCAN": 0.236, "PBEsol": 0.214, "LAK": 0.258}, {"member": "H", "note": "The clean boundary has 0.767 fΩ m² in r²SCAN. In r²SCAN and PBEsol and LAK this cell or the clean one lacks the second, refined self-consistent run, so their difference is less sure. In the transmission's longer slab r²SCAN leaves a force of 0.12 eV/Å on a relaxed atom.", "r²SCAN": 0.006, "PBEsol": 0.006, "LAK": 0.004}, {"member": "Mg", "note": "The clean boundary has 0.767 fΩ m² in r²SCAN. In r²SCAN and PBEsol and LAK this cell or the clean one lacks the second, refined self-consistent run, so their difference is less sure. In the transmission's longer slab r²SCAN leaves a force of 0.12 eV/Å on a relaxed atom.", "r²SCAN": 0.201, "PBEsol": 0.179, "LAK": 0.224}, {"member": "Mn", "r²SCAN": 0.178, "PBEsol": 0.034, "LDA": 0.013}, {"member": "N", "note": "The clean boundary has 0.767 fΩ m² in r²SCAN. In r²SCAN and PBEsol and LAK this cell or the clean one lacks the second, refined self-consistent run, so their difference is less sure. In the transmission's longer slab r²SCAN leaves a force of 0.12 eV/Å on a relaxed atom.", "r²SCAN": 0.127, "PBEsol": 0.114, "LAK": 0.144}, {"member": "Ni", "note": "The clean boundary has 0.767 fΩ m² in r²SCAN. In r²SCAN and PBEsol and LAK this cell or the clean one lacks the second, refined self-consistent run, so their difference is less sure. In the transmission's longer slab r²SCAN leaves a force of 0.12 eV/Å on a relaxed atom.", "r²SCAN": 0.175, "PBEsol": 0.166, "LAK": 0.183}, {"member": "O", "note": "The clean boundary has 0.767 fΩ m² in r²SCAN. In r²SCAN and PBEsol and LAK this cell or the clean one lacks the second, refined self-consistent run, so their difference is less sure. In the transmission's longer slab r²SCAN leaves a force of 0.12 eV/Å on a relaxed atom.", "r²SCAN": 0.15, "PBEsol": 0.142, "LAK": 0.159}, {"member": "P", "note": "The clean boundary has 0.767 fΩ m² in r²SCAN. From its start at the searched site the grains slid by 0.4 Å, and neighbours' distances changed by up to 0.7 Å. So the boundary has changed its form, and the added resistance includes that. In r²SCAN and PBEsol and LAK this cell or the clean one lacks the second, refined self-consistent run, so their difference is less sure. In the transmission's longer slab r²SCAN leaves a force of 0.12 eV/Å on a relaxed atom.", "r²SCAN": 0.283, "PBEsol": 0.24, "LAK": 0.334}, {"member": "Ru", "note": "The clean boundary has 0.767 fΩ m² in r²SCAN. From its start at the searched site the grains slid by 0.5 Å, and neighbours' distances changed by up to 0.7 Å. So the boundary has changed its form, and the added resistance includes that. In r²SCAN and PBEsol and LAK this cell or the clean one lacks the second, refined self-consistent run, so their difference is less sure. In the transmission's longer slab r²SCAN leaves a force of 0.11 eV/Å on a relaxed atom.", "r²SCAN": 0.063, "PBEsol": 0.062, "LAK": 0.061}, {"member": "S", "note": "The clean boundary has 0.767 fΩ m² in r²SCAN. In r²SCAN and PBEsol and LAK this cell or the clean one lacks the second, refined self-consistent run, so their difference is less sure. In the transmission's longer slab r²SCAN leaves a force of 0.12 eV/Å on a relaxed atom.", "r²SCAN": 0.261, "PBEsol": 0.239, "LAK": 0.29}, {"member": "Sc", "note": "The clean boundary has 0.767 fΩ m² in r²SCAN. From its start at the searched site the grains slid by 0.4 Å, and neighbours' distances changed by up to 0.2 Å. So the boundary has changed its form, and the added resistance includes that. In r²SCAN and PBEsol and LAK this cell or the clean one lacks the second, refined self-consistent run, so their difference is less sure. In the transmission's longer slab r²SCAN leaves a force of 0.12 eV/Å on a relaxed atom.", "r²SCAN": 0.162, "PBEsol": 0.15, "LAK": 0.176}, {"member": "Si", "note": "The clean boundary has 0.767 fΩ m² in r²SCAN. From its start at the searched site the grains slid by 0.4 Å, and neighbours' distances changed by up to 0.7 Å. So the boundary has changed its form, and the added resistance includes that. In r²SCAN and PBEsol and LAK this cell or the clean one lacks the second, refined self-consistent run, so their difference is less sure. In the transmission's longer slab r²SCAN leaves a force of 0.12 eV/Å on a relaxed atom.", "r²SCAN": 0.33, "PBEsol": 0.29, "LAK": 0.378}, {"member": "Sn", "note": "The clean boundary has 0.767 fΩ m² in r²SCAN. In r²SCAN and PBEsol and LAK this cell or the clean one lacks the second, refined self-consistent run, so their difference is less sure. In the transmission's longer slab r²SCAN leaves a force of 0.12 eV/Å on a relaxed atom.", "r²SCAN": 0.173, "PBEsol": 0.157, "LAK": 0.197}, {"member": "Ta", "note": "The clean boundary has 0.767 fΩ m² in r²SCAN. In r²SCAN and PBEsol and LAK this cell or the clean one lacks the second, refined self-consistent run, so their difference is less sure. In the transmission's longer slab r²SCAN leaves a force of 0.12 eV/Å on a relaxed atom.", "r²SCAN": 0.065, "PBEsol": 0.053, "LAK": 0.08}, {"member": "Ti", "note": "The clean boundary has 0.767 fΩ m² in r²SCAN. In r²SCAN the guest hardly binds to this boundary, if at all, so it wouldn't gather there. Its site lies 0.8 Å from the plane. In r²SCAN and PBEsol and LAK this cell or the clean one lacks the second, refined self-consistent run, so their difference is less sure. In the transmission's longer slab r²SCAN leaves a force of 0.11 eV/Å on a relaxed atom.", "r²SCAN": 0.103, "PBEsol": 0.094, "LAK": 0.108}, {"member": "W", "note": "The clean boundary has 0.767 fΩ m² in r²SCAN. In r²SCAN the guest hardly binds to this boundary, if at all, so it wouldn't gather there. Its site lies 3.3 Å from the plane, inside a grain. In r²SCAN and PBEsol and LAK this cell or the clean one lacks the second, refined self-consistent run, so their difference is less sure. In the transmission's longer slab r²SCAN leaves a force of 0.12 eV/Å on a relaxed atom.", "r²SCAN": 0.023, "PBEsol": 0.019, "LAK": 0.028}, {"member": "Zn", "note": "The clean boundary has 0.767 fΩ m² in r²SCAN. In r²SCAN and PBEsol and LAK this cell or the clean one lacks the second, refined self-consistent run, so their difference is less sure. In the transmission's longer slab r²SCAN leaves a force of 0.12 eV/Å on a relaxed atom.", "r²SCAN": 0.266, "PBEsol": 0.242, "LAK": 0.295}], "agreement": {"margin": 0.023, "PBEsol against r²SCAN": {"on_each_member's_sign": {"agree": 21, "disagree": 0, "too_close_to_tell": 2}, "on_each_pair's_order": {"agree": 213, "disagree": 6, "too_close_to_tell": 34}, "mean_difference": -0.0226, "mean_absolute_difference_as_percent_of_the_mean_size": 13.2, "mean_absolute_difference_in_changes_between_members_as_percent_of_their_mean_size": 19.5}, "LAK against r²SCAN": {"on_each_member's_sign": {"agree": 20, "disagree": 0, "too_close_to_tell": 2}, "on_each_pair's_order": {"agree": 206, "disagree": 0, "too_close_to_tell": 25}, "mean_difference": 0.0198, "mean_absolute_difference_as_percent_of_the_mean_size": 11.8, "mean_absolute_difference_in_changes_between_members_as_percent_of_their_mean_size": 13.9}}}, {"quantity": "the added specific resistance at 5.38 guests per nm², in fΩ m²", "methods_and_checks": [{"for": ["Ag", "Al", "B", "C", "Cl", "Cu", "F", "H", "Mg", "N", "Ni", "O", "P", "Ru", "S", "Sc", "Si", "Sn", "Ta", "Ti", "W", "Zn"], "about": "Landauer transmission from plane-wave DFT, in r²SCAN, PBEsol and LAK (the meta-GGA of Lebeda, Aschebrock and Kümmel), across one flat, ordered boundary that r²SCAN relaxed from potentials' proposals. The resistance leaves out the perfect crystals' ballistic one. We found no usable measurement of what a known amount of an impurity adds to a boundary's resistance. On elemental metals' clean boundaries this method missed its lab check, as in earlier studies, since real polycrystals resisted up to several times as much. The guests are an ordered array, relaxed from the lowest site that a dilute search found."}, {"for": ["Mn"], "about": "The resistance leaves out the perfect crystals' ballistic one. We found no usable measurement of what a known amount of an impurity adds to a boundary's resistance. On elemental metals' clean boundaries this method missed its lab check, as in earlier studies, since real polycrystals resisted up to several times as much. The guests are an ordered array, relaxed from the lowest site that a dilute search found."}], "members": [{"member": "Ag", "note": "The clean boundary has 0.767 fΩ m² in r²SCAN. From its start at the searched site the grains slid by 0.4 Å, and neighbours' distances changed by up to 0.3 Å. So the boundary has changed its form, and the added resistance includes that. In r²SCAN and PBEsol and LAK this cell or the clean one lacks the second, refined self-consistent run, so their difference is less sure. In the transmission's longer slab r²SCAN leaves a force of 0.11 eV/Å on a relaxed atom.", "r²SCAN": 0.246, "PBEsol": 0.231, "LAK": 0.273}, {"member": "Al", "note": "The clean boundary has 0.767 fΩ m² in r²SCAN. From its start at the searched site the grains slid by 0.5 Å, and neighbours' distances changed by up to 0.4 Å. So the boundary has changed its form, and the added resistance includes that. In r²SCAN and PBEsol and LAK this cell or the clean one lacks the second, refined self-consistent run, so their difference is less sure. In the transmission's longer slab r²SCAN leaves a force of 0.11 eV/Å on a relaxed atom.", "r²SCAN": 0.521, "PBEsol": 0.487, "LAK": 0.569}, {"member": "B", "note": "The clean boundary has 0.767 fΩ m² in r²SCAN. From its start at the searched site the grains slid by 0.5 Å, and neighbours' distances changed by up to 0.2 Å. So the boundary has changed its form, and the added resistance includes that. In r²SCAN and PBEsol and LAK this cell or the clean one lacks the second, refined self-consistent run, so their difference is less sure. In the transmission's longer slab r²SCAN leaves a force of 0.11 eV/Å on a relaxed atom.", "r²SCAN": 0.118, "PBEsol": 0.083, "LAK": 0.166}, {"member": "C", "note": "The clean boundary has 0.767 fΩ m² in r²SCAN. From its start at the searched site the grains slid by 0.6 Å, and neighbours' distances changed by up to 0.2 Å. So the boundary has changed its form, and the added resistance includes that. In r²SCAN and PBEsol and LAK this cell or the clean one lacks the second, refined self-consistent run, so their difference is less sure. In the transmission's longer slab r²SCAN leaves a force of 0.11 eV/Å on a relaxed atom.", "r²SCAN": 0.157, "PBEsol": 0.129, "LAK": 0.195}, {"member": "Cl", "note": "The clean boundary has 0.767 fΩ m² in r²SCAN. From its start at the searched site the grains slid by 0.7 Å, and neighbours' distances changed by up to 0.8 Å. So the boundary has changed its form, and the added resistance includes that. In r²SCAN and PBEsol and LAK this cell or the clean one lacks the second, refined self-consistent run, so their difference is less sure. In the transmission's longer slab r²SCAN leaves a force of 0.11 eV/Å on a relaxed atom.", "r²SCAN": 0.34, "PBEsol": 0.296, "LAK": 0.391}, {"member": "Cu", "note": "The clean boundary has 0.767 fΩ m² in r²SCAN. In r²SCAN and PBEsol and LAK this cell or the clean one lacks the second, refined self-consistent run, so their difference is less sure. In the transmission's longer slab r²SCAN leaves a force of 0.11 eV/Å on a relaxed atom.", "r²SCAN": 0.257, "PBEsol": 0.232, "LAK": 0.29}, {"member": "F", "note": "The clean boundary has 0.767 fΩ m² in r²SCAN. In r²SCAN and PBEsol and LAK this cell or the clean one lacks the second, refined self-consistent run, so their difference is less sure. In the transmission's longer slab r²SCAN leaves a force of 0.11 eV/Å on a relaxed atom.", "r²SCAN": 0.335, "PBEsol": 0.306, "LAK": 0.375}, {"member": "H", "note": "The clean boundary has 0.767 fΩ m² in r²SCAN. In r²SCAN and PBEsol and LAK this cell or the clean one lacks the second, refined self-consistent run, so their difference is less sure. In the transmission's longer slab r²SCAN leaves a force of 0.11 eV/Å on a relaxed atom.", "r²SCAN": 0.051, "PBEsol": 0.043, "LAK": 0.053}, {"member": "Mg", "note": "The clean boundary has 0.767 fΩ m² in r²SCAN. From its start at the searched site the grains slid by 0.4 Å, and neighbours' distances changed by up to 0.2 Å. So the boundary has changed its form, and the added resistance includes that. In r²SCAN and PBEsol and LAK this cell or the clean one lacks the second, refined self-consistent run, so their difference is less sure. In the transmission's longer slab r²SCAN leaves a force of 0.11 eV/Å on a relaxed atom.", "r²SCAN": 0.291, "PBEsol": 0.266, "LAK": 0.318}, {"member": "Mn", "r²SCAN": 0.224, "PBEsol": 0.081, "LDA": 0.067}, {"member": "N", "note": "The clean boundary has 0.767 fΩ m² in r²SCAN. From its start at the searched site the grains slid by 0.4 Å, and neighbours' distances changed by up to 0.8 Å. So the boundary has changed its form, and the added resistance includes that. In r²SCAN and PBEsol and LAK this cell or the clean one lacks the second, refined self-consistent run, so their difference is less sure. In the transmission's longer slab r²SCAN leaves a force of 0.12 eV/Å on a relaxed atom.", "r²SCAN": 0.317, "PBEsol": 0.3, "LAK": 0.332}, {"member": "Ni", "note": "The clean boundary has 0.767 fΩ m² in r²SCAN. From its start at the searched site the grains slid by 0.4 Å, and neighbours' distances changed by up to 0.2 Å. So the boundary has changed its form, and the added resistance includes that. In r²SCAN and PBEsol and LAK this cell or the clean one lacks the second, refined self-consistent run, so their difference is less sure. In the transmission's longer slab r²SCAN leaves a force of 0.10 eV/Å on a relaxed atom.", "r²SCAN": 0.244, "PBEsol": 0.224, "LAK": 0.264}, {"member": "O", "note": "The clean boundary has 0.767 fΩ m² in r²SCAN. In r²SCAN and PBEsol and LAK this cell or the clean one lacks the second, refined self-consistent run, so their difference is less sure. In the transmission's longer slab r²SCAN leaves a force of 0.12 eV/Å on a relaxed atom.", "r²SCAN": 0.334, "PBEsol": 0.326, "LAK": 0.343}, {"member": "P", "note": "The clean boundary has 0.767 fΩ m² in r²SCAN. From its start at the searched site the grains slid by 0.7 Å, and neighbours' distances changed by up to 0.6 Å. So the boundary has changed its form, and the added resistance includes that. In r²SCAN and PBEsol and LAK this cell or the clean one lacks the second, refined self-consistent run, so their difference is less sure. In the transmission's longer slab r²SCAN leaves a force of 0.11 eV/Å on a relaxed atom.", "r²SCAN": 0.321, "PBEsol": 0.276, "LAK": 0.379}, {"member": "Ru", "note": "The clean boundary has 0.767 fΩ m² in r²SCAN. From its start at the searched site the grains slid by 0.4 Å, and neighbours' distances changed by up to 0.3 Å. So the boundary has changed its form, and the added resistance includes that. In r²SCAN and PBEsol and LAK this cell or the clean one lacks the second, refined self-consistent run, so their difference is less sure. In the transmission's longer slab r²SCAN leaves a force of 0.11 eV/Å on a relaxed atom.", "r²SCAN": 0.128, "PBEsol": 0.126, "LAK": 0.13}, {"member": "S", "note": "The clean boundary has 0.767 fΩ m² in r²SCAN. In r²SCAN and PBEsol and LAK this cell or the clean one lacks the second, refined self-consistent run, so their difference is less sure. In the transmission's longer slab r²SCAN leaves a force of 0.11 eV/Å on a relaxed atom.", "r²SCAN": 0.314, "PBEsol": 0.274, "LAK": 0.367}, {"member": "Sc", "note": "The clean boundary has 0.767 fΩ m² in r²SCAN. From its start at the searched site the grains slid by 0.4 Å, and neighbours' distances changed by up to 0.2 Å. So the boundary has changed its form, and the added resistance includes that. In r²SCAN and PBEsol and LAK this cell or the clean one lacks the second, refined self-consistent run, so their difference is less sure. In the transmission's longer slab r²SCAN leaves a force of 0.11 eV/Å on a relaxed atom.", "r²SCAN": 0.169, "PBEsol": 0.157, "LAK": 0.178}, {"member": "Si", "note": "The clean boundary has 0.767 fΩ m² in r²SCAN. From its start at the searched site the grains slid by 0.6 Å, and neighbours' distances changed by up to 0.5 Å. So the boundary has changed its form, and the added resistance includes that. In r²SCAN and PBEsol and LAK this cell or the clean one lacks the second, refined self-consistent run, so their difference is less sure. In the transmission's longer slab r²SCAN leaves a force of 0.11 eV/Å on a relaxed atom.", "r²SCAN": 0.452, "PBEsol": 0.406, "LAK": 0.515}, {"member": "Sn", "note": "The clean boundary has 0.767 fΩ m² in r²SCAN. From its start at the searched site the grains slid by 0.4 Å, and neighbours' distances changed by up to 0.4 Å. So the boundary has changed its form, and the added resistance includes that. In r²SCAN and PBEsol and LAK this cell or the clean one lacks the second, refined self-consistent run, so their difference is less sure. In the transmission's longer slab r²SCAN leaves a force of 0.12 eV/Å on a relaxed atom.", "r²SCAN": 0.346, "PBEsol": 0.324, "LAK": 0.364}, {"member": "Ta", "note": "The clean boundary has 0.767 fΩ m² in r²SCAN. From its start at the searched site the grains slid by 0.4 Å, and neighbours' distances changed by up to 0.4 Å. So the boundary has changed its form, and the added resistance includes that. In r²SCAN and PBEsol and LAK this cell or the clean one lacks the second, refined self-consistent run, so their difference is less sure. In the transmission's longer slab r²SCAN leaves a force of 0.12 eV/Å on a relaxed atom.", "r²SCAN": 0.113, "PBEsol": 0.093, "LAK": 0.135}, {"member": "Ti", "note": "The clean boundary has 0.767 fΩ m² in r²SCAN. In r²SCAN the guest hardly binds to this boundary, if at all, so it wouldn't gather there. Its site lies 0.8 Å from the plane. From its start at the searched site the grains slid by 0.4 Å, and neighbours' distances changed by up to 0.5 Å. So the boundary has changed its form, and the added resistance includes that. In r²SCAN and PBEsol and LAK this cell or the clean one lacks the second, refined self-consistent run, so their difference is less sure. In the transmission's longer slab r²SCAN leaves a force of 0.11 eV/Å on a relaxed atom.", "r²SCAN": 0.149, "PBEsol": 0.137, "LAK": 0.154}, {"member": "W", "note": "The clean boundary has 0.767 fΩ m² in r²SCAN. In r²SCAN the guest hardly binds to this boundary, if at all, so it wouldn't gather there. Its site lies 3.3 Å from the plane, inside a grain. In r²SCAN and PBEsol and LAK this cell or the clean one lacks the second, refined self-consistent run, so their difference is less sure. In the transmission's longer slab r²SCAN leaves a force of 0.11 eV/Å on a relaxed atom.", "r²SCAN": 0.039, "PBEsol": 0.033, "LAK": 0.05}, {"member": "Zn", "note": "The clean boundary has 0.767 fΩ m² in r²SCAN. In r²SCAN and PBEsol and LAK this cell or the clean one lacks the second, refined self-consistent run, so their difference is less sure. In the transmission's longer slab r²SCAN leaves a force of 0.11 eV/Å on a relaxed atom.", "r²SCAN": 0.41, "PBEsol": 0.378, "LAK": 0.456}], "agreement": {"margin": 0.023, "PBEsol against r²SCAN": {"on_each_member's_sign": {"agree": 23, "disagree": 0}, "on_each_pair's_order": {"agree": 213, "disagree": 4, "too_close_to_tell": 36}, "mean_difference": -0.029, "mean_absolute_difference_as_percent_of_the_mean_size": 11.4, "mean_absolute_difference_in_changes_between_members_as_percent_of_their_mean_size": 16.9}, "LAK against r²SCAN": {"on_each_member's_sign": {"agree": 22, "disagree": 0}, "on_each_pair's_order": {"agree": 196, "disagree": 0, "too_close_to_tell": 35}, "mean_difference": 0.0293, "mean_absolute_difference_as_percent_of_the_mean_size": 11.4, "mean_absolute_difference_in_changes_between_members_as_percent_of_their_mean_size": 15.4}}}]}